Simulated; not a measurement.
{"formula": "CuO", "space_group": "I4/m", "property": "relaxed structure and formation energy", "method": {"name": "r²SCAN", "program": "dft", "known_error": "On oxides and halides in our tests, it missed measured formation enthalpies by 0.07 eV per atom and volumes by 1% on average. Its competing phases and elements may have used any of our builds. Put on one zero, their energies agreed within 0.13 meV per atom in nine of ten, but about one magnetic run in fifty ended in another state."}, "notes": ["A learned potential took the relaxation's first steps, and DFT finished it. No distortion of lower symmetry was looked for, except any that an order of spins or orbitals brings, so the crystal may be unstable against one.", "The hull is built from a list of measured and predicted phases of these elements, in the same method. Most of those were relaxed by a learned potential and then loosely by DFT, which in a few left the potential's cell as it was.", "In our tests the cohesive energies of 22 transition metals missed by 0.4 eV per atom on average, and a compound carries its elements' errors in proportion.", "The formation energy is relative to fcc Cu and O₂ molecules.", "r²SCAN binds monovalent Cu in oxides too weakly against divalent Cu and the metal, by about 0.1 eV for each Cu atom in our test against measurement. So it makes Cu₂O unstable against CuO and Cu, though the real one is stable.", "Its gap is called direct or indirect in the zone of the magnetic cell, which is twice as large as the crystal's primitive cell and folds its bands.", "r²SCAN can choose the wrong magnetic order, or give one to a crystal that really has none."], "caution": "Some of these results are doubtful; see the notes after them.", "values": {"formation_energy_eV_per_atom": -0.685, "energy_above_hull_meV_per_atom": 86, "cohesive_energy_eV_per_atom": 4.05, "band_gap_eV": 0.41, "gap_is_direct": false, "least_direct_gap_eV": 0.73, "density_g_per_cm3": 5.85, "volume_Å3_per_atom": 11.29, "magnetic_order": "antiferromagnetic", "kind_of_order_is_decided_in_this_method": true, "net_moment_μB_per_formula_unit": 0.0, "dimensions_of_bonding": 3, "is_polar": false, "nearest_neighbours_Å": {"Cu–O": 1.94}, "neighbours": {"Cu": "5 O (2 at 1.94, 2 at 1.97 and 1 at 2.47 Å)", "O": "5 Cu (2 at 1.94, 2 at 1.97 and 1 at 2.47 Å)"}, "shortest_distances_of_other_pairs_Å": {"Cu–Cu": 2.87}, "lowest_mixture_of_other_formulas": [{"formula": "Cu4O3", "space_group": "I4_1/amd", "share_of_atoms": 0.5, "formation_energy_eV_per_atom": -0.647, "structure_is_from": "the Materials Project"}, {"formula": "Cu3O4", "space_group": "P2_1/c", "share_of_atoms": 0.5, "formation_energy_eV_per_atom": -0.668, "structure_is_by_analogy": true}], "energy_above_that_mixture_meV_per_atom": -27}, "measured": ["Measured on CuO (C2/c): cohesive energy 744.8 kJ/mol (298.15 K, atomisation enthalpy at 298 K).", "Measured on CuO (C2/c): cohesive energy 741 kJ/mol (heats of formation).", "Measured on CuO (C2/c): cohesive energy 744.8 kJ/mol (298 K).", "Measured on CuO (tenorite, C2/c): density 6.5 g/cm³.", "Measured on CuO (tenorite, C2/c): density 6.4 g/cm³.", "Measured on CuO (tenorite, C2/c): formation enthalpy -157.3 kJ/mol (298 K).", "Measured on CuO (monoclinic, C2/c): formation enthalpy -157.3 kJ/mol.", "Measured on CuO (tenorite, C2/c): formation enthalpy -157.3 kJ/mol, or -0.8152 eV/atom (298 K).", "Measured on CuO (C2/c): volume 10.13 Å³/atom (diffraction).", "Measured on CuO (C2/c): volume 9.85 Å³/atom (diffraction)."], "structure": {"cell": {"a": 6.839, "c": 3.862}, "sites": [["Cu", "8h", 0.0994, 0.2873, 0], ["O", "8h", 0.1755, 0.6402, 0]], "relaxed_in": "r²SCAN", "before_relaxation": {"source": "a calculated one from the Alexandria database", "space_group": "I4/m", "cell": {"a": 6.949, "c": 3.893}, "sites": [["Cu", "8h", 0.0964, 0.2837, 0], ["O", "8h", 0.1725, 0.6466, 0]]}}, "notes_on_the_results": {"notes": ["Through its 5 O, Cu shares edges with 7 Cu, and corners with 6 Cu (Cu–O–Cu 98 to 169°).", "The crystal lies 86 meV per atom above another structure of this formula, one from the Materials Project in space group C2/c. That structure has a formation energy of −0.771 eV per atom and 10.7 Å³ per atom, and is listed with 4 atoms in its primitive cell. That structure was calculated in its measured magnetic order, which our search of orders doesn't reach. On its own mesh of k-points, that structure's gap is 0.6 eV in r²SCAN (a full calculation may find another magnetic order, and a gap that differs by about 1 eV). The Materials Project or the COD lists a sample in that space group.", "A non-collinear magnetic order, of which none was calculated, is likely to be lower.", "In its magnetic order, a distortion strains the crystal by up to 0.3% and shifts atoms by up to 0.02 Å, which is averaged out in the structure that is given.", "Without a U, the gap in r²SCAN of a compound with moments on an open d shell can be several times too narrow."]}, "run_times": {"relaxation_and_ground_state": ["The learned potential PET-MAD, first guess at the structure, which DFT may not use (8 atoms): 20 s on 4 vCPUs (AMD EPYC).", "r²SCAN single point, 9 runs: from 6 s (8 atoms, 96 k-points, spin-polarised) to 19 s (8 atoms, 320 k-points, spin-polarised, light settings) on 4 vCPUs (AMD EPYC), summing to 1.9 min.", "r²SCAN single point, 7 runs (spin-polarised): from 7 s (16 atoms, 160 k-points, light settings) to 22 s (16 atoms, 245 k-points) on 16 vCPUs (AMD EPYC), summing to 87 s.", "r²SCAN relaxation, 2 runs (spin-polarised, 6 steps): 13 s (8 atoms, 500 k-points) and 21 s (16 atoms, 120 k-points) on 16 vCPUs (AMD EPYC).", "r²SCAN single point with band energies, 3 runs (16 atoms, 245 k-points, spin-polarised): from 22 s (bands at 45 k-points) to 42 s (bands at 372 k-points) on 16 vCPUs (AMD EPYC), summing to 92 s.", "Together these used 66 vCPU-minutes."]}}